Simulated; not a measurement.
{"formula": "La5Pt3Cu2Al15", "space_group": "I4mm", "property": "relaxed structure and formation energy", "method": {"name": "r²SCAN", "program": "dft", "known_error": "On alloys and other crystals with few anions or none in our tests, it missed measured formation enthalpies by 0.05 eV per atom and volumes by 1.5% on average. Its competing phases and elements may have used any of our builds. Put on one zero, their energies agreed within 0.13 meV per atom in nine of ten, but about one magnetic run in fifty ended in another state."}, "notes": ["A learned potential took the relaxation's first steps, and DFT finished it. No distortion of lower symmetry was looked for, except any that an order of spins or orbitals brings, so the crystal may be unstable against one.", "The values with spin–orbit coupling rest on a further run, with no atom moved. All the others leave it out.", "The hull is built from a list of measured and predicted phases of these elements, in the same method. Most of those were relaxed by a learned potential and then loosely by DFT, which in a few left the potential's cell as it was.", "In our tests the cohesive energies of 22 transition metals missed by 0.4 eV per atom on average, and a compound carries its elements' errors in proportion.", "The states at the Fermi level are averaged over about 0.1 eV.", "A label such as La1 counts that element's sites, in the structure's order.", "The formation energy is relative to double hcp La, fcc Pt, fcc Cu and fcc Al.", "Our list of phases has no other structure of this formula, so none was compared."], "structure": {"cell": {"a": 4.327, "c": 53.664}, "sites": [["La", "2a", 0, 0, 0], ["La", "2a", 0, 0, 0.1986], ["La", "2a", 0, 0, 0.3999], ["La", "2a", 0, 0, 0.5992], ["La", "2a", 0, 0, 0.7988], ["Pt", "2a", 0, 0, 0.3271], ["Pt", "2a", 0, 0, 0.7262], ["Pt", "2a", 0, 0, 0.928], ["Cu", "2a", 0, 0, 0.1261], ["Cu", "2a", 0, 0, 0.5274], ["Al", "2a", 0, 0, 0.0807], ["Al", "2a", 0, 0, 0.2811], ["Al", "2a", 0, 0, 0.4822], ["Al", "2a", 0, 0, 0.6802], ["Al", "2a", 0, 0, 0.8819], ["Al", "4b", 0, 0.5, 0.0498], ["Al", "4b", 0, 0.5, 0.1488], ["Al", "4b", 0, 0.5, 0.2495], ["Al", "4b", 0, 0.5, 0.3504], ["Al", "4b", 0, 0.5, 0.4511]], "relaxed_in": "r²SCAN", "before_relaxation": {"source": "a guess, made by putting other elements into another crystal's structure, and relaxing or resizing it with learned potentials", "space_group": "I4mm", "cell": {"a": 4.357, "c": 52.879}, "sites": [["La", "2a", 0, 0, 0], ["La", "2a", 0, 0, 0.1982], ["La", "2a", 0, 0, 0.3995], ["La", "2a", 0, 0, 0.5991], ["La", "2a", 0, 0, 0.7984], ["Pt", "2a", 0, 0, 0.327], ["Pt", "2a", 0, 0, 0.7259], ["Pt", "2a", 0, 0, 0.928], ["Cu", "2a", 0, 0, 0.1258], ["Cu", "2a", 0, 0, 0.5276], ["Al", "2a", 0, 0, 0.0801], ["Al", "2a", 0, 0, 0.2806], ["Al", "2a", 0, 0, 0.4821], ["Al", "2a", 0, 0, 0.6792], ["Al", "2a", 0, 0, 0.8816], ["Al", "4b", 0, 0.5, 0.0494], ["Al", "4b", 0, 0.5, 0.1479], ["Al", "4b", 0, 0.5, 0.2487], ["Al", "4b", 0, 0.5, 0.3497], ["Al", "4b", 0, 0.5, 0.4507]]}}, "values": {"formation_energy_eV_per_atom": -0.759, "energy_above_hull_meV_per_atom": 0, "cohesive_energy_eV_per_atom": 4.69, "band_gap_eV": 0.0, "states_at_fermi_level_per_eV_per_atom": 0.42, "unenhanced_sommerfeld_coefficient_mJ_per_K2_per_mol_of_atoms": 0.99, "density_g_per_cm3": 5.99, "volume_Å3_per_atom": 20.1, "magnetic_order": "none", "formation_energy_with_spin_orbit_eV_per_atom": -0.756, "band_gap_with_spin_orbit_eV": 0.0, "states_at_fermi_level_with_spin_orbit_per_eV_per_atom": 0.42, "dimensions_of_bonding": 3, "is_polar": true, "nearest_neighbours_Å": {"Cu–Al": 2.43, "Pt–Al": 2.47, "La–Al": 3.2}, "neighbours": {"La1 and La4": "12 Al at 3.21 to 3.44 Å and 4 Cu at 3.38 to 3.40 Å", "La2, La3 and La5": "12 Al at 3.20 to 3.51 Å and 4 Pt at 3.40 to 3.42 Å", "Pt1, Pt2 and Pt3": "5 Al at 2.47 to 2.50 Å and 4 La at 3.40 to 3.42 Å", "Cu1 and Cu2": "5 Al at 2.43 to 2.48 Å and 4 La at 3.38 to 3.40 Å", "Al1 and Al3": "1 Cu at 2.43 Å, 4 Al at 2.73 Å and 4 La at 3.21 to 3.22 Å", "Al2, Al4 and Al5": "1 Pt at 2.47 Å, 4 Al at 2.74 to 2.75 Å and 4 La at 3.20 to 3.22 Å", "Al6": "2 Cu at 2.47 Å (122° apart), 6 Al (2 at 2.73 and 4 at 3.06 Å) and 4 La (2 at 3.42 and 2 at 3.44 Å) [distorted cuboctahedron]", "Al7": "2 Cu at 2.48 Å (121° apart), 6 Al (2 at 2.74 and 4 at 3.06 Å) and 4 La (2 at 3.43 and 2 at 3.44 Å) [distorted cuboctahedron]", "Al8 and Al9": "2 Pt at 2.50 Å, 6 Al at 2.75 to 3.06 Å and 4 La at 3.42 to 3.51 Å [distorted cuboctahedron]", "Al10": "2 Pt at 2.49 Å, 6 Al (2 at 2.73 and 4 at 3.06 Å) and 4 La (2 at 3.40 and 2 at 3.50 Å) [distorted cuboctahedron]"}, "lowest_mixture_of_other_formulas": [{"formula": "LaPtAl3", "space_group": "I4mm", "share_of_atoms": 0.6, "formation_energy_eV_per_atom": -0.922, "structure_is_from": "Alexandria"}, {"formula": "LaCuAl3", "space_group": "I4mm", "share_of_atoms": 0.4, "formation_energy_eV_per_atom": -0.513, "structure_is_from": "the Materials Project"}], "energy_above_that_mixture_meV_per_atom": 0}, "notes_on_the_results": {"notes": ["The relaxed crystal is itself among the listed phases, one built by analogy with a form of La₅Cu₂Au₃Al₁₅.", "No lower state came from starting with parallel or opposed spins."]}, "run_times": {"relaxation_and_ground_state": ["The learned potential PET-MAD, first guess at the structure, which DFT may not use (25 atoms): 12 s on 4 vCPUs (AMD EPYC).", "r²SCAN single point, 15 runs: from 11 s (25 atoms, 200 k-points, light settings) to 2.3 min (50 atoms, 100 k-points, spin-polarised, light settings) on 16 vCPUs (AMD EPYC), summing to 8.1 min.", "r²SCAN single point (25 atoms, 81 k-points, light settings): 27 s on 4 vCPUs (AMD EPYC).", "r²SCAN relaxation (25 atoms, 81 k-points, 5 steps): 19 s on 16 vCPUs (AMD EPYC).", "r²SCAN single point with band energies (25 atoms, 81 k-points, bands at 71 k-points): 31 s on 16 vCPUs (AMD EPYC).", "r²SCAN single point with density of states (25 atoms, 49 k-points, 392-point k-mesh for the density of states): 21 s on 16 vCPUs (AMD EPYC).", "r²SCAN+SOC single point with density of states (25 atoms, 49 k-points, 392-point k-mesh for the density of states): 71 s on 16 vCPUs (AMD EPYC).", "Together these used 2.8 vCPU-hours."]}}